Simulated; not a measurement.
{"formula": "Co2MnGa", "space_group": "Fm-3m", "property": "orbital make-up of the electronic states", "method": {"name": "r²SCAN, with Löwdin's projections of the states", "program": "our DFT code", "known_error": "In our tests on 61 crystals, our DFT code and VASP agreed within 0.05 eV on a centre and 1 point on a share nine times in ten, but another choice of orbitals often changes a share by 10 to 60% of itself, and typically moves a centre by 0.1 eV, or by 0.3 for an early metal's d and 0.7 for a metal's p."}, "notes": ["Our DFT code projects the states on free atoms' orbitals, made orthogonal by Löwdin's method, and our own script averages over energy, so counts and shares are approximate.", "A shell's centre is the mean energy of the middle 80% of its filled states, over all its element's atoms, and its marks are the means around their 10% and 90% points. Its count includes its share of the bonds, so a formally empty shell has one too.", "Energies are from the Fermi level, and states are counted down to −12 eV, or −17 for Ga 4s and Ga 4p. A shell may have gaps between its marks, so its centre is a mean and needn't be a level. Weight in a distant band can pull a mark far out, and the centre too.", "Densities of states are of both spins, and are converged to about 5%, except beside narrow peaks and in dips. Those at the Fermi level are averaged over about 0.1 eV, so beside a steep edge they take in its tail.", "The rest of the states lies in shells that aren't named, such as most elements' outer s, or in no orbital, as between the atoms. Most metals' empty p shells aren't projected on, so their neighbours' counts and shares take in part of that weight.", "The remaining notes are on the crystal's structure and ground state.", "r²SCAN can give a metal moments that are too large, or that the real one lacks, and can choose the wrong order."], "values": {"filled_shells": {"Co 3d": {"electrons_per_atom": 7.9, "centre_eV": -1.63, "lower_mark_eV": -3.6, "upper_mark_eV": -0.4}, "Mn 3d": {"electrons_per_atom": 5.7, "centre_eV": -2.16, "lower_mark_eV": -4.2, "upper_mark_eV": -0.7}, "Ga 4s": {"electrons_per_atom": 1.2, "centre_eV": -7.47, "lower_mark_eV": -9.3, "upper_mark_eV": -3.3}, "Ga 4p": {"electrons_per_atom": 2.7, "centre_eV": -3.68, "lower_mark_eV": -6.2, "upper_mark_eV": -1.1}}, "states_at_the_fermi_level_per_eV_per_atom": 0.6, "mean_states_per_eV_per_atom_in_ranges_from_the_fermi_level": {"−1.5 to 0 eV": 1.92, "−0.3 to 0 eV": 0.92, "0 to 0.3 eV": 0.48, "0 to 1.5 eV": 0.26}, "shares_at_the_fermi_level_percent": {"Co 3d": 64, "Mn 3d": 23, "Ga 4p": 7, "Ga 4s": 1, "the rest": 5}, "states_at_the_fermi_level_per_eV_per_atom_of_its_element": {"Co 3d": 0.77, "Mn 3d": 0.55, "Ga 4s": 0.016, "Ga 4p": 0.16}}, "structure": {"cell": {"a": 5.677}, "sites": [["Co", "8c", 0.25, 0.25, 0.25], ["Mn", "4a", 0, 0, 0], ["Ga", "4b", 0.5, 0.5, 0.5]], "relaxed_in": "r²SCAN", "starting_structure": "a calculated one from the Materials Project"}, "ground_state": {"method": "r²SCAN", "program": "our DFT code", "energy_above_hull_meV_per_atom": 0, "magnetic_order": "ferromagnetic"}, "notes_on_the_results": {"notes": ["Within 1.5 eV of the Fermi level the density of states, per eV and atom and averaged over about 0.1 eV, is highest (3.41) at −1.05 eV. It stays above half of that from −1.63 to −0.63 eV. Within 1.5 eV of the Fermi level it is lowest (0.16) at +1.40 eV."]}, "run_times": {"this_property": ["Our DFT code, r²SCAN single point with density of states (4 atoms, 11×11×11 k-mesh, 20×20×20 k-mesh for the density of states, spin-polarised): 35 s on 4 vCPUs (Intel Xeon)."]}}